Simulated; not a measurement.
{"material": "amorphous SiO₂/largely crystalline HfO₂ with an oxide layer of 50% Ge and 50% Ra", "family": "dipole layers between amorphous silica and largely crystalline hafnia", "design": {"dopant": "Ra", "codopant": "Ge", "share": 50}, "added_cations_1e14_per_cm2": {"Ge": 3.63, "Ra": 3.63}, "method": "Learned potentials made this structure. NEP89 quenched the two films, and PET-MAD relaxed them, and then, with every mass set to 25 u, melted the middle of the stack at 5000 K, held it at 3200 K for 4.5 ps, cooled it to 1400 K in 9 ps and then to 100 K, and relaxed it. r²SCAN at 500 eV (PAW, Γ point, dipole correction) then relaxed it for up to 12 steps, towards 0.12 eV/Å. Atoms tagged 0 stayed where the potentials put them, and those tagged 2 moved as one body. The undoped stacks' and crystalline oxides' values were calculated beforehand in the DFT code, with the same PAW files. A threshold shift is the vacuum step of a blank, which is the same stack with a layer of HfO₂, less this stack's.", "check_against_measurements": "This method missed its check: for six elements, differences between mean shifts were 0.32 V off, where 0.25 was allowed and predicting no change gives 0.44. That supports a large change's direction, and not its size. The other quantities are unchecked. No measured shift was compared for Ge. No measured shift was compared for Ra.", "limits": "There is no silicon channel, gate metal or fixed charge, and the layer was put at the interface by hand. The potentials have no explicit long-range electrostatics. PET-MAD's energies favour large dipoles more than r²SCAN's do, so it probably exaggerates differences between layers. The slab's free faces can set its gap. The melt's height is fixed by an assumed volume for each oxide, which the added thickness mostly repeats.", "note": "This is one small glass. Its step scatters from glass to glass by 0.6 to 1.2 V, depending on the layer, so only the mean of many is a prediction. A state's shares are as the DFT code divides it among the atoms, and another division would give other shares.", "zero_of_the_shifts": "The blank only adds HfO₂ to HfO₂, which should shift nothing, yet its vacuum step lies 0.26 ± 0.05 V from that of the stack with no layer, for an unknown cause. So the zero of these shifts is unsure by about that much, and those from the blank were mostly more negative than the measured ones.", "threshold_shift_of_all_cells_V": {"mean": -0.895, "standard_error": 0.082, "cells": 118, "mean_from_the_stack_with_no_layer": -0.644}, "r2SCAN": {"vacuum_step_hafnia_less_silica_eV": -0.817, "slab_gap_eV": 3.041, "highest_filled_state_shares": {"O": 0.92, "Si": 0.0, "Hf": 0.05, "Ra": 0.03, "Ge": 0.0}, "lowest_empty_state_shares": {"O": 0.61, "Si": 0.06, "Hf": 0.01, "Ra": 0.04, "Ge": 0.28}, "threshold_shift_V": -0.133, "largest_force_left_eV_per_angstrom": 0.112, "dopants": {"Ge": {"effective_coordination_number": 3.86, "oxygen_bond_angstrom": 1.749, "share_of_its_oxygens_on_Si": 0.54, "share_of_its_oxygens_on_Hf": 0.15}, "Ra": {"effective_coordination_number": 5.51, "oxygen_bond_angstrom": 2.771, "share_of_its_oxygens_on_Si": 0.25, "share_of_its_oxygens_on_Hf": 0.75}}, "Si_O_Si_bridges": 43, "oxygens_on_one_Si": 10, "O_O_bonds": 0}, "structure_from_the_learned_potentials": {"cell_angstrom": [10.5, 10.5, 30.0], "elements": "O O O O Si O O Si O O O Si O O Si O O Si O O O O O O O O O O Si O Si O Si O O Si O Si O O O O Si O Si O O Si O O Si Si Si O O Si O O O O O Si Si O Si Si O Si Si Si O O O O O O O O O O Hf Hf Hf Hf Hf O Hf O O Hf Hf O O O O O O O O Hf O O O Hf Hf O Hf O O Hf Hf O Hf O O Hf O O O O O O Hf O O Hf Hf Hf O O Hf Hf Hf O Hf O O O O O O O O O O O O O Ra O O Ra O Ra O Ge Ge Ge O O Ra Ge O O", "tags": "01000010101100001000110010110110011101110110101010101000111111100011011021212121222121112212122222112212122111122221211112211211211122221111122111111111111111111111", "positions_angstrom": [[1.927, 1.31, 7.845], [0.494, 10.078, 9.399], [3.949, 4.829, 6.074], [0.362, 1.265, 5.724], [1.901, 1.433, 6.213], [4.692, 8.739, 5.59], [5.024, 7.811, 9.559], [2.369, 4.428, 6.204], [9.859, 9.381, 16.992], [0.579, 6.617, 7.648], [2.412, 9.646, 16.876], [5.819, 6.706, 10.4], [9.398, 4.539, 7.425], [5.057, 4.369, 8.275], [8.849, 8.543, 6.27], [2.846, 0.21, 5.698], [2.393, 9.788, 14.228], [0.757, 1.27, 8.962], [10.086, 7.746, 5.549], [2.122, 8.178, 6.069], [6.947, 1.171, 11.125], [7.859, 9.68, 12.628], [7.41, 8.107, 5.637], [7.438, 3.297, 8.65], [4.615, 1.487, 12.066], [5.612, 6.641, 6.884], [4.596, 5.9, 11.111], [2.144, 7.177, 10.802], [5.364, 5.053, 6.844], [4.505, 0.189, 15.763], [6.011, 2.327, 11.834], [6.166, 9.104, 7.708], [8.04, 3.655, 7.173], [3.189, 6.712, 13.077], [2.345, 4.598, 11.314], [9.648, 9.014, 9.225], [9.86, 1.13, 8.157], [1.73, 10.127, 12.779], [2.769, 10.26, 11.561], [1.065, 2.37, 10.112], [2.357, 2.89, 5.651], [8.416, 9.783, 9.995], [10.169, 1.944, 12.814], [6.804, 4.389, 6.363], [1.011, 3.867, 10.754], [1.598, 4.3, 7.66], [0.729, 8.909, 12.385], [5.981, 8.136, 6.4], [9.443, 1.124, 11.64], [1.528, 5.65, 5.45], [4.36, 0.03, 11.449], [9.491, 1.085, 6.57], [6.23, 4.101, 9.358], [8.904, 10.156, 6.118], [3.611, 9.394, 7.896], [0.962, 7.053, 6.131], [5.003, 9.362, 12.4], [10.123, 7.791, 10.202], [0.192, 4.842, 9.766], [1.027, 1.072, 13.059], [6.756, 5.612, 9.685], [8.167, 0.176, 11.324], [3.07, 6.073, 11.555], [8.875, 8.168, 7.844], [4.966, 9.235, 8.787], [0.256, 5.11, 8.163], [6.862, 7.396, 11.422], [3.335, 9.607, 15.543], [3.306, 9.262, 6.297], [0.677, 7.593, 11.404], [4.894, 10.377, 9.923], [8.444, 2.309, 6.35], [2.557, 6.553, 24.488], [9.578, 0.1, 20.91], [2.553, 1.304, 24.491], [3.7, 8.383, 19.549], [6.055, 8.993, 24.547], [4.565, 5.353, 14.954], [4.302, 1.343, 22.537], [9.539, 3.439, 17.196], [9.555, 5.182, 23.017], [4.305, 2.596, 24.121], [0.806, 7.845, 24.119], [9.648, 4.121, 18.983], [7.804, 7.846, 24.119], [2.532, 2.668, 17.618], [0.643, 6.727, 20.426], [9.492, 7.917, 20.673], [7.804, 1.346, 22.536], [0.805, 2.595, 24.12], [0.573, 1.54, 20.461], [2.556, 8.994, 24.551], [1.035, 8.296, 19.157], [0.806, 4.067, 22.731], [0.801, 1.344, 22.535], [2.555, 3.744, 24.549], [9.554, 6.55, 24.489], [7.802, 6.595, 22.534], [2.524, 5.741, 20.723], [2.461, 9.761, 18.922], [6.053, 6.552, 24.489], [9.555, 3.741, 24.542], [0.679, 0.398, 18.851], [2.557, 10.432, 23.022], [9.569, 9.253, 18.932], [6.055, 1.303, 24.491], [6.055, 5.182, 23.018], [5.636, 3.146, 17.364], [0.646, 5.596, 18.698], [7.886, 6.689, 20.266], [4.476, 1.427, 20.418], [7.804, 9.318, 22.731], [6.055, 10.432, 23.021], [9.556, 8.99, 24.542], [6.056, 3.744, 24.546], [7.756, 1.074, 20.415], [4.303, 6.593, 22.532], [6.207, 7.753, 20.125], [6.016, 5.324, 20.904], [2.545, 0.462, 20.745], [7.728, 4.986, 18.927], [4.305, 4.066, 22.732], [4.304, 7.844, 24.119], [8.399, 7.601, 18.463], [3.628, 2.834, 15.19], [7.805, 2.596, 24.12], [4.181, 1.907, 16.904], [5.85, 4.163, 19.156], [4.305, 9.316, 22.732], [3.951, 3.269, 19.811], [2.521, 4.399, 18.735], [4.452, 6.776, 20.42], [9.556, 10.432, 23.019], [0.809, 9.318, 22.732], [2.555, 5.181, 23.019], [7.804, 4.068, 22.73], [7.918, 10.482, 18.784], [4.201, 0.556, 18.592], [6.324, 2.461, 20.082], [1.702, 4.545, 14.172], [9.213, 2.486, 20.092], [9.555, 1.3, 24.492], [0.804, 6.593, 22.534], [2.437, 5.194, 16.779], [0.107, 3.546, 12.174], [6.124, 7.532, 14.037], [9.594, 5.359, 20.846], [6.611, 3.014, 13.095], [0.296, 7.107, 16.333], [0.249, 6.326, 12.338], [9.463, 2.311, 14.158], [6.14, 8.842, 17.744], [4.392, 5.586, 18.761], [0.288, 1.355, 16.309], [1.064, 3.311, 19.726], [0.178, 5.004, 13.479], [6.522, 8.56, 12.646], [4.459, 6.942, 14.267], [5.653, 3.342, 10.618], [5.982, 0.115, 20.938], [7.436, 3.856, 15.24], [3.045, 4.446, 15.339], [3.893, 8.062, 15.488], [9.468, 5.402, 14.578]]}, "structure_after_r2SCAN": {"cell_angstrom": [10.5, 10.5, 30.0], "elements": "O O O O Si O O Si O O O Si O O Si O O Si O O O O O O O O O O Si O Si O Si O O Si O Si O O O O Si O Si O O Si O O Si Si Si O O Si O O O O O Si Si O Si Si O Si Si Si O O O O O O O O O O Hf Hf Hf Hf Hf O Hf O O Hf Hf O O O O O O O O Hf O O O Hf Hf O Hf O O Hf Hf O Hf O O Hf O O O O O O Hf O O Hf Hf Hf O O Hf Hf Hf O Hf O O O O O O O O O O O O O Ra O O Ra O Ra O Ge Ge Ge O O Ra Ge O O", "tags": "01000010101100001000110010110110011101110110101010101000111111100011011021212121222121112212122222112212122111122221211112211211211122221111122111111111111111111111", "positions_angstrom": [[1.927, 1.31, 7.845], [0.48, 10.065, 9.386], [3.949, 4.829, 6.074], [0.362, 1.265, 5.724], [1.901, 1.433, 6.213], [4.692, 8.739, 5.59], [5.043, 7.806, 9.542], [2.369, 4.428, 6.204], [9.555, 9.032, 17.051], [0.579, 6.617, 7.648], [2.111, 9.359, 16.888], [5.795, 6.682, 10.4], [9.398, 4.539, 7.425], [5.057, 4.369, 8.275], [8.849, 8.543, 6.27], [2.846, 0.21, 5.698], [2.253, 9.625, 14.242], [0.757, 1.27, 8.962], [10.086, 7.746, 5.549], [2.122, 8.178, 6.069], [6.872, 1.063, 11.141], [7.822, 9.603, 12.665], [7.41, 8.107, 5.637], [7.438, 3.297, 8.65], [4.54, 1.483, 12.022], [5.612, 6.641, 6.884], [4.549, 5.836, 11.004], [2.096, 7.106, 10.773], [5.364, 5.053, 6.844], [4.271, -0.075, 15.855], [5.974, 2.266, 11.833], [6.166, 9.104, 7.708], [8.04, 3.655, 7.173], [3.221, 6.689, 13.003], [2.333, 4.541, 11.291], [9.641, 8.997, 9.245], [9.86, 1.13, 8.157], [1.659, 10.028, 12.787], [2.727, 10.191, 11.596], [1.064, 2.342, 10.116], [2.357, 2.89, 5.651], [8.41, 9.741, 10.028], [10.136, 1.887, 12.847], [6.804, 4.389, 6.363], [0.983, 3.832, 10.772], [1.598, 4.3, 7.66], [0.657, 8.83, 12.337], [5.981, 8.136, 6.4], [9.373, 1.095, 11.67], [1.528, 5.65, 5.45], [4.308, 0.002, 11.465], [9.491, 1.085, 6.57], [6.23, 4.095, 9.368], [8.904, 10.156, 6.118], [3.611, 9.394, 7.896], [0.962, 7.053, 6.131], [4.978, 9.366, 12.425], [10.104, 7.733, 10.16], [0.173, 4.794, 9.754], [0.961, 0.968, 13.071], [6.758, 5.606, 9.685], [8.122, 0.112, 11.37], [3.047, 6.02, 11.517], [8.875, 8.168, 7.844], [4.966, 9.235, 8.787], [0.256, 5.11, 8.163], [6.778, 7.342, 11.491], [3.098, 9.36, 15.6], [3.306, 9.262, 6.297], [0.628, 7.501, 11.384], [4.833, 10.356, 9.928], [8.444, 2.309, 6.35], [2.216, 6.221, 24.558], [9.244, -0.244, 20.987], [2.212, 0.972, 24.56], [3.359, 8.021, 19.538], [5.714, 8.661, 24.616], [4.459, 5.206, 14.982], [3.961, 1.011, 22.606], [9.207, 3.064, 17.302], [9.215, 4.85, 23.086], [3.964, 2.265, 24.19], [0.465, 7.513, 24.188], [9.334, 3.771, 19.056], [7.463, 7.514, 24.188], [2.238, 2.366, 17.628], [0.314, 6.385, 20.484], [9.164, 7.567, 20.732], [7.463, 1.014, 22.605], [0.464, 2.263, 24.189], [0.234, 1.189, 20.516], [2.215, 8.662, 24.62], [0.71, 7.969, 19.226], [0.466, 3.735, 22.8], [0.46, 1.013, 22.604], [2.214, 3.413, 24.618], [9.213, 6.218, 24.558], [7.461, 6.264, 22.603], [2.19, 5.405, 20.813], [2.135, 9.444, 18.966], [5.712, 6.22, 24.558], [9.214, 3.409, 24.611], [0.368, 0.075, 18.905], [2.216, 10.1, 23.091], [9.218, 8.908, 18.953], [5.714, 0.972, 24.56], [5.714, 4.85, 23.087], [5.384, 2.839, 17.429], [0.344, 5.245, 18.758], [7.545, 6.365, 20.319], [4.15, 1.088, 20.482], [7.464, 8.987, 22.8], [5.714, 10.1, 23.09], [9.215, 8.658, 24.611], [5.715, 3.412, 24.615], [7.429, 0.731, 20.477], [3.962, 6.262, 22.601], [5.859, 7.412, 20.26], [5.673, 4.973, 20.983], [2.22, 0.09, 20.818], [7.413, 4.645, 19.004], [3.964, 3.735, 22.801], [3.964, 7.512, 24.188], [8.001, 7.29, 18.546], [3.44, 2.647, 15.233], [7.464, 2.265, 24.189], [3.913, 1.653, 16.939], [5.546, 3.821, 19.227], [3.964, 8.985, 22.801], [3.627, 2.925, 19.868], [2.21, 4.05, 18.78], [4.12, 6.437, 20.48], [9.216, 10.1, 23.088], [0.468, 8.986, 22.802], [2.214, 4.85, 23.088], [7.464, 3.736, 22.799], [7.605, 10.176, 18.843], [3.856, 0.264, 18.646], [5.99, 2.115, 20.158], [1.706, 4.664, 14.141], [8.89, 2.139, 20.169], [9.214, 0.968, 24.561], [0.463, 6.261, 22.604], [2.279, 4.915, 16.839], [0.103, 3.477, 12.185], [6.009, 7.5, 14.111], [9.27, 5.024, 20.919], [6.582, 2.915, 13.105], [0.272, 6.856, 16.476], [0.187, 6.214, 12.272], [9.448, 2.286, 14.183], [5.735, 8.583, 17.88], [4.087, 5.24, 18.842], [-0.024, 0.968, 16.34], [0.751, 2.95, 19.78], [0.121, 4.944, 13.489], [6.454, 8.509, 12.718], [4.38, 6.805, 14.306], [5.68, 3.301, 10.61], [5.651, -0.223, 21.005], [7.34, 3.741, 15.359], [2.937, 4.283, 15.37], [3.674, 7.825, 15.539], [9.407, 5.324, 14.577]]}, "run_times": ["melt and quench of 2 cells with the learned potential PET-MAD, 64 runs (164 atoms): 2,034 to 4,594 s each on 4 vCPUs (AMD EPYC, Intel Xeon).", "r²SCAN relaxation, 128 runs (164 atoms): 271 to 3,019 s each on 16 vCPUs (AMD EPYC, Intel Xeon).", "HSE06 single point, 4 runs (164 atoms): 438 to 837 s each on 16 vCPUs (AMD EPYC, Intel Xeon)."]}